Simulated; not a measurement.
{"formula": "TiPtSi", "space_group": "F-43m", "property": "Seebeck coefficient against doping and temperature", "of": {"carriers": "holes"}, "method": {"name": "Boltzmann equation at a constant relaxation time, on HSE06's bands with spin–orbit coupling", "program": "The DFT code and BoltzTraP2 26.3.1", "known_error": "In our tests on 16 doped crystals with gaps under 1 eV in r²SCAN, it missed 66 measured coefficients by 20 μV/K in the median, and nine in ten by under 70. Our tests had bands that were fitted to HSE06's levels at fewer k-points."}, "notes": ["In an intermetallic compound of a transition metal, HSE06 can make the gap far too wide.", "Each mass is that of one parabolic band with as many holes and the same conductivity or Seebeck coefficient.", "While one sign of carrier conducts, the coefficient depends on how the relaxation time changes with energy, and not on its length. The second set of values has scattering in proportion to the density of states, which in doped crystals missed measurements by more, nearly always falling short, and sometimes had the wrong sign.", "Doping only moves the Fermi level in the static crystal's bands, which is crude at 10²¹ per cm³. Phonon drag and polarons are left out, and whether the crystal can be so doped or so heated isn't calculated.", "The remaining notes are on the crystal's structure and ground state.", "In an intermetallic compound, boride, carbide or silicide of a transition metal, the gap in r²SCAN can be too wide as well as too narrow.", "With spin–orbit coupling a gap in r²SCAN is usually too narrow, so it needn't be nearer the real one than the gap without."], "caution": "Some of these results are doubtful; see the notes after them.", "values": {"net_doping_per_cm3": [1e+18, 1e+19, 1e+20, 1e+21], "seebeck_coefficient_microvolt_per_K": {"300 K": [616, 419, 228, 82], "600 K": [715, 516, 321, 145], "900 K": [773, 577, 380, 195]}, "seebeck_coefficient_with_scattering_by_density_of_states_microvolt_per_K": {"300 K": [564, 367, 178, 49], "600 K": [656, 458, 263, 95], "900 K": [706, 511, 315, 133]}, "conductivity_over_relaxation_time_1e18_per_ohm_m_s": {"300 K": [0.02, 0.2, 2.0, 19], "600 K": [0.019, 0.19, 1.9, 18], "900 K": [0.018, 0.18, 1.8, 17]}, "undoped_seebeck_coefficient_microvolt_per_K": {"900 K": -237}, "undoped_seebeck_coefficient_with_scattering_by_density_of_states_microvolt_per_K": {"900 K": -533}, "undoped_conductivity_over_relaxation_time_1e18_per_ohm_m_s": {"900 K": 0.00096}, "undoped_carriers_of_each_sign_per_cm3": {"900 K": 2.1e+16}, "fermi_level_below_the_valence_band_top_eV": {"300 K": [-0.12, -0.06, 0.01, 0.13], "600 K": [-0.3, -0.18, -0.06, 0.11], "900 K": [-0.5, -0.32, -0.14, 0.07]}, "conductivity_mass_in_electron_masses": {"300 K": [1.4, 1.4, 1.4, 1.5], "600 K": [1.5, 1.5, 1.5, 1.6], "900 K": [1.6, 1.6, 1.6, 1.7]}, "seebeck_mass_in_electron_masses": {"300 K": [2.6, 2.6, 2.6, 2.9], "600 K": [2.8, 2.8, 2.8, 2.9], "900 K": [2.9, 2.9, 3.0, 3.1]}, "highest_power_factor_over_relaxation_time_1e10_W_per_m_K2_s": {"300 K": 13, "600 K": 38, "900 K": 64}, "doping_at_that_power_factor_per_cm3": {"300 K": 5e+20, "600 K": 1e+21, "900 K": 1e+21}, "seebeck_coefficient_at_that_power_factor_microvolt_per_K": {"300 K": 119, "600 K": 145, "900 K": 195}, "gap_of_these_bands_eV": 1.55}, "structure": {"cell": {"a": 5.868}, "sites": [["Ti", "4a", 0, 0, 0], ["Pt", "4c", 0.25, 0.25, 0.25], ["Si", "4b", 0.5, 0.5, 0.5]], "relaxed_in": "r²SCAN", "starting_structure": "a calculated one from the Alexandria database"}, "ground_state": {"method": "r²SCAN", "program": "dft", "energy_above_hull_meV_per_atom": 12, "magnetic_order": "none"}, "notes_on_the_results": {"notes": ["HSE06's levels were calculated at every k-point. A rough fit to them, from r²SCAN's bands, served only to choose the first of those k-points.", "The bands have a gap of 1.55 eV, against a gap of 0.94 eV in r²SCAN with spin–orbit coupling.", "Within 0.3 eV of their top, the valence bands have maxima at Γ (one valley, shared by 2 bands).", "The sums count the calculated bands' states within 1.2 eV of the band edges, with BoltzTraP2's limit on the Fermi function's argument (fd._FD_XMAX) set to 60. For the second set, our script finds the mean squared velocity at each energy in bins of 0.005 meV, on up to eight randomly shifted k-meshes.", "BoltzTraP2 interpolated the bands from 114 k-points that symmetry leaves distinct, and misses further points near the edges by about 2 meV. As a check, the sums were repeated with those further points in the interpolation, with other random shifts. That changes the given tables of Seebeck coefficients and conductivities by 1% or less, with a coefficient's size taken as at least 86 μV/K and at most 500.", "The undoped values hang on the gap, and the coefficient above all on the assumption that electrons and holes have the same relaxation time. At 900 K they hold only for a perfect crystal, since a real one's defects can outnumber so few carriers. At 300 and 600 K so few carriers cross the gap that they aren't given.", "The highest power factor is sought among the dopings of 10¹⁷ to 10²¹ per cm³ that give the coefficient the carriers' own sign, and leave the Fermi level within 0.5 eV of the gap. At 600 and 900 K it is still rising at one of those limits.", "The remaining notes are on the crystal's structure and ground state.", "The crystal lies 12 meV per atom above another structure of this formula, one from the Materials Project in space group Pnma."]}, "run_times": {"this_property": ["r²SCAN+SOC single point with band energies, 5 runs (3 atoms, 6×6×6 k-mesh): from 9 s (bands at 31 k-points) to 15 s (bands at 35 k-points) on 4 vCPUs (Intel Xeon), summing to 60 s.", "Gaussian-process model of a hybrid's correction to the bands, 3 runs: 1 to 2 s each on 4 vCPUs, summing to 5 s.", "HSE06+SOC single point with band energies, 2 runs (3 atoms, 5×5×5 k-mesh, light settings): 42 s (bands at 20 k-points) and 50 s (bands at 28 k-points) on 16 vCPUs (Intel Xeon).", "HSE06+SOC single point with band energies (3 atoms, 5×5×5 k-mesh, bands at 154 k-points, light settings): 99 s on 16 vCPUs (Intel Xeon).", "BoltzTraP2, band interpolation and Boltzmann transport, 2 runs (3 atoms, 12 bands): 26 s (154 irreducible k-points) and 28 s (114 irreducible k-points) on 4 vCPUs (Intel Xeon).", "BoltzTraP2, band interpolation and search for valleys (3 atoms, 12 bands, 114 irreducible k-points): 6 s on 4 vCPUs (Intel Xeon).", "Together these used 59 vCPU-minutes."]}}